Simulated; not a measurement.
{"formula": "ZnGa2O4", "space_group": "Fd-3m", "property": "point defect", "of": {"defect": "Yb on Zn's site"}, "method": {"name": "r²SCAN supercell at one k-point, searched from several starting structures in PBEsol, corrected for its size, and set against HSE06's band edges", "program": "VASP 6.6.1, with our DFT code for the band edges and the permittivity, and pydefect 0.10.1 for the correction", "known_error": "Levels of a 4f shell weren't checked against measurement, but in r²SCAN Eu's lay 1.1 and 2.9 eV nearer the valence band, in two crystals, than an empirical model of spectra puts them; formation energies were 0.5 eV off for Schottky and Frenkel pairs, nearly all in halides, and a like calculation of neutral oxygen vacancies was 0.8 eV off."}, "notes": ["Charges from +2 to −2 were calculated, in a supercell of 84 atoms whose images lie 10.2 Å apart. There, at one mean-value k-point, away from Γ, VASP relaxed twelve defect structures with PBEsol, and then, with r²SCAN, the best at each charge that the defect held. A relaxation stops, often at its first step in the second functional, once it is predicted to gain under 4 meV more in the first or 8 meV in the second, and that gain is counted. One that runs out of steps may have up to 50 meV left. The size correction (after Kumagai and Oba) uses a static permittivity of 10.5.", "An electron that might trap itself beside it wasn't sought. Only the nearest neighbours are listed, so longer bonds may be left out.", "The remaining notes are on the crystal's structure and ground state.", "The gap in r²SCAN is typically 20 to 30% too narrow, by our tests."], "caution": "Some of these results are doubtful; see the notes after them.", "structure": {"origin_choice": 2, "cell": {"a": 8.328}, "sites": [["Zn", "8a", 0.125, 0.125, 0.125], ["Ga", "16d", 0.5, 0.5, 0.5], ["O", "32e", 0.2616, 0.2616, 0.2616]], "relaxed_in": "r²SCAN", "starting_structure": "a calculated one from the Materials Project"}, "values": {"stable_charges": null, "transition_levels": null, "formation_energy_with_fermi_level_at_valence_band_top_eV": null, "formation_energy_with_fermi_level_in_mid_gap_eV": null}, "ground_state": {"method": "r²SCAN", "program": "our DFT code", "energy_above_hull_meV_per_atom": 0, "magnetic_order": "none"}, "notes_on_the_results": {"notes": ["The band edges are HSE06's, by our DFT code, 4.4 eV apart. Aligned by the mean electrostatic potential, HSE06's valence-band top lies 0.85 eV below r²SCAN's, and its conduction-band bottom 0.32 eV above r²SCAN's, whose gap is 3.23 eV with the supercell's settings. Unless it is said below, a deep level stays put while those edges move, so its depth changes by that edge's shift.", "The defect's levels aren't settled, since at a charge of +2 a run didn't finish or didn't settle.", "The study goes on without counting those runs of the defect, so none of the numbers below is settled. That leaves no calculated state at a charge of +2, though one there may be stable. It may lie far lower, so any formation energy below may be far too high, and any charge beyond those that were calculated is a guess. As the Fermi level rises through the gap, the defect's charge goes from +1 to 0. (+1/0) lies 3.68 eV above the valence-band top and 0.72 eV below the conduction-band bottom.", "At a charge of 0, it has 4 O at 2.12 Å, where Zn had 4 O at 1.97 Å. At a charge of +1, with one unpaired electron and 96% of the atoms' spin on one Yb, it has 4 O at 2.06 Å, where Zn had 4 O at 1.97 Å.", "Formation energy, not settled: −0.07 eV with the Fermi level in mid-gap (−2.26 eV at the valence-band top and 1.41 eV at the conduction-band bottom), under the conditions of growth that favour the defect most, with chemical potentials, counted from the elements at 0 K, of −3.61 eV for Yb and 0.00 eV for Zn, in equilibrium with elemental Zn, solid GaO from our own calculations and solid Yb₃Ga₅O₁₂ from the Materials Project. Where the energy is below zero, the defect would form until it had moved the Fermi level.", "At a charge of 0 the defect can capture a hole from the valence-band top, which frees 3.68 eV. Its luminescence isn't settled, since its levels aren't, so these numbers are only for information. The atoms then move, by 0.8 amu^½ Å in mass-weighted distance, and give 0.62 eV to phonons, so the emission peaks at 3.06 eV. Of that relaxation, 0.33 eV is the correction for the cell's size, mostly for the ions' polarisation beyond it. The motion and its forces are only those within the cell. By the forces that set off that motion, the phonons' mean energy is 80 meV, and so the Huang–Rhys factor is 7.7. That makes the band 0.53 eV wide at half its height in the cold, and 0.55 eV at 300 K. The two states' parabolas cross 3.8 eV up, which is the classical barrier to capture without light. Any error in HSE06's gap passes into these energies.", "At a charge of +2 at least one starting structure didn't settle, or rearranged the whole cell, and is left out. Where Yb has a partly filled d or f shell, its levels are less sure, since r²SCAN misplaces such a shell. Spin–orbit coupling is left out, though it is strong in the f shell of Yb.", "The remaining notes are on the crystal's structure and ground state.", "Learned potentials relaxed some other structures of this formula and put them higher, and DFT didn't calculate them, so one may still be lower."]}, "run_times": {"this_property": ["Our DFT code, r²SCAN single point (14 atoms, 4×4×4 k-mesh): 5 s on 4 vCPUs (Intel Xeon Platinum 8259CL).", "Our DFT code, HSE06 single point with band energies (14 atoms, 4×4×4 k-mesh, bands at 1 k-point): 22 s on 16 vCPUs (AMD EPYC).", "Our DFT code, r²SCAN single point with band energies (14 atoms, 5×5×5 k-mesh, bands at 4 k-points): 6 s on 4 vCPUs (AMD EPYC).", "Our DFT code, r²SCAN DFPT Γ-point phonons, permittivity and Born charges with their ground state (14 atoms, 4×4×4 k-mesh, 4×4×4 k-mesh for the density and further k-points of its own for the field's response): 13 s on 16 vCPUs (AMD EPYC).", "pydefect, finite-size charge corrections, 12 runs: 2 s each on 4 vCPUs, summing to 24 s.", "Its runs, timed or not, include those on the perfect crystal, and any on an element, but not those behind its hull of competing phases."]}}